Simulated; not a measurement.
{"fragment": "TiCpCl3", "formula": "TiC5H5Cl3", "covered_by": "Cl*, 12 in the cell, or 8.8 a nm²", "abbreviations": {"Cp": "cyclopentadienyl, C5H5"}, "face": "C54-TiSi₂(111)", "about": "Part of a network of reactions for the thermal atomic layer deposition of TiSi2 on itself. The slab was cut from the crystal at rev-vdW-DF2's lattice (a = 4.805, b = 8.267, c = 8.541 Å), and is 6.9 Å thick, with its lowest 42% of atoms held and Si outermost. In rev-vdW-DF2 it had the lowest surface energy of 26 endings of 9 low-index faces that aren't polar, each in its smallest cell, at chemical potentials midway between those of the film's equilibria with its two neighbouring solids. In rev-vdW-DF2's tests of this slab with Cl, CO and an adatom, a finer k-mesh than the energies' moved an energy of adsorption by up to 0.01 eV (1.1%), a wider cell (where the site was the same) by 0.006 eV (0.5%), and more held layers by 0.04 eV (3.5%), where the percentages are of those energies' mean size. The film is taken to be this form of the crystal, though it may grow in another, or be amorphous.", "method": "Plane-wave PAW DFT in our DFT code. rev-vdW-DF2 made the structures and vibrations, from starts that learned potentials proposed, and r²SCAN+rVV10, optB88-vdW and RPBE are single points on those structures. optB88-vdW is close kin to rev-vdW-DF2, so their agreement shows little. RPBE has no dispersion, so it binds large fragments too weakly, to the slab and to each other. A star marks what is adsorbed. Energies are electronic, with no zero-point energy unless they say so. PET-MAD ran with D3 dispersion. The slab is Ti24Si48, with its lowest 30 atoms held, in a cell of 1.36 nm² by 30 Å, with a dipole correction. Its k-mesh is 2×2 shifted for structures and 3×3 for energies, which are extrapolated from a Gaussian smearing of 0.2 eV. Each energy had a search for lower electronic states. rev-vdW-DF2's also tested for a magnet, and the other methods have spin only where it found one. In a bond or a structure the slab's atoms are marked (s) and the layer's (l), and z is from the slab's highest atom under the layer alone. Atoms count as bonded within 1.22 times the sum of their covalent radii plus 0.1 Å, and hollows of different stacking aren't told apart. Wavenumbers are with the slab held still, so by the reduced mass the stretch of a bond to one of its atoms is too low, by up to about half where that atom is much the lighter. The layer is held still too, so the stretch of a heavy atom's bond to one of its light atoms can be several times too low. The layer's copies are spectators, and whatever the equation names is added to them. Every structure has that same count, which stay whole on the slab but are arranged anew, and its energy is taken against the layer alone, as its own search arranged it, which needn't be the lowest way. What is added can squeeze the spectators into the rest of a small cell, which can cost more than on a wide face at this coverage. Only a metal atom that is added, bare or in a complex, may bond to spectators, and not if one of its ligands is their like. Any other bond to one counts as another species, and so as another step. Whether such a layer would form, or last at a process's temperature, isn't tested here.", "the_layer_alone_in_rev-vdW-DF2": {"copies_by_their_bonds": {"Cl to 1 Si and 1 Ti": 5, "Cl to 1 Si": 5, "Cl to 1 Si and 2 Ti": 2}, "it_rebuilds_the_face": "It moves atoms of the slab by up to about 1.8 Å."}, "known_errors": ["Against 9 binding energies of H, O and small molecules on Ru, Rh and Ir, derived from measurements, the mean absolute error was 0.33 eV (29% of the mean size) in rev-vdW-DF2, 0.49 (43%) in r²SCAN+rVV10, 0.33 (29%) in optB88-vdW and 0.29 (25%) in RPBE. In rev-vdW-DF2, all of them were too strong. RPBE's error is mostly that of NH₃ and two alkanes, which it binds too weakly or not at all. In rev-vdW-DF2, 7 differences between them of over 0.2 eV (0.61 on average) were 25% off, and 100% had the right sign. So rev-vdW-DF2 missed our pass mark (0.2 eV and 25%, with differences under 50% off and 85% right in sign). Trends between faces are barely tested. No measured case had a halogen, a precursor or a large ligand, or was on Mo or a compound.", "In all 26 whole reactions that were checked against tabulated enthalpies (of metal halides, carbonyls and RuO₄), all four methods put the way from the gaseous precursor to the film too far uphill, by a mean 1.6 to 1.9 eV a molecule (47% to 57% of the mean size). Their spread doesn't show this error, and how it's shared among the steps is unknown.", "That check is of clean faces. Among spectators only two values were checked, water's binding among O on Ru and CO's barrier to burning among O on Rh (with 0.44 of a layer, against the measured 0.5), and the mean absolute error was 0.18 eV (20% of the mean size) in rev-vdW-DF2, 0.33 (37%) in r²SCAN+rVV10, 0.18 (21%) in optB88-vdW and 0.27 (30%) in RPBE. These are too few for a pass.", "A lower arrangement may exist. A fragment that is no step's reactant has seldom had such a start.", "Of 161 random states and tops on covered faces, a search twice as long from another seed found one lower by over 0.1 eV for 29 (18%), by 1.12 eV at most, and only a higher one for 25. It found one for 1 of the 2 that had none.", "In 14 random cases with no spin in the narrower cells, VASP's r²SCAN+rVV10 gave the saddles' heights over their two ends within 0.008 eV of this program's on average (1.0% of their mean size), and 0.04 eV at worst."], "search": "The learned potential PET-MAD relaxed 56 starts, and then 64 changes to the lowest. The starts brought the free molecule down onto the layer or into a hole in it, or took its poses from the clean face, so a lower form may lie behind a barrier. Some were set aside, as one of the slab's atoms left its site (2 starts). Another learned potential relaxed the lowest again. DFT relaxed 7 of the proposed structures.", "reaction": "TiCpCl3(g) → TiCpCl3*", "its_energy_eV": {"covered": {"rev-vdW-DF2": -0.61, "r²SCAN+rVV10": -0.64, "optB88-vdW": -0.81, "RPBE": 0.32, "range": "1.13 eV, 190% of their mean size (0.20 eV without RPBE)", "signs": "differ, but only by RPBE's"}, "clean": {"rev-vdW-DF2": -0.59, "r²SCAN+rVV10": -0.59, "optB88-vdW": -0.72, "RPBE": 0.36}}, "rise_from_the_clean_face_eV": {"rev-vdW-DF2": -0.02, "r²SCAN+rVV10": -0.05, "optB88-vdW": -0.1, "RPBE": -0.04, "range": "0.08 eV, of values near zero (0.08 eV without RPBE)", "signs": "too near zero to tell"}, "in_rev-vdW-DF2": {"bonded": "it lies clear of the slab", "bonded_on_the_clean_face": "no bond to the slab", "bonds_to_the_slab_Å": "none, and the nearest contact is 3.96 Å", "own_bonds_Å": {"Ti1–C2": 2.37, "Ti1–C4": 2.38, "C2–C4": 1.42, "Ti1–C6": 2.38, "C4–C6": 1.42, "Ti1–C8": 2.36, "C6–C8": 1.42, "Ti1–C10": 2.36, "C2–C10": 1.42, "C8–C10": 1.42, "Ti1–Cl12": 2.23, "Ti1–Cl13": 2.23, "Ti1–Cl14": 2.24}, "bader_charge_e": 0.01, "bader_charges_e": {"Ti1": 1.85, "C2": -0.12, "C4": -0.13, "C6": -0.12, "C8": -0.13, "C10": -0.13, "Cl12": -0.53, "Cl13": -0.53, "Cl14": -0.54}, "work_function_eV": {"the_layer_alone": 5.4, "with_it": 5.07}, "wavenumbers_cm-1": "9 21 27 37 38 45 54 121 122 150 155 158 260 284 320 422 429 441 590 591 807 820 828 831 833 908 910 1012 1014 1057 1060 1129 1255 1362 1364 1430 1434 3137 3141 3153 3157 3165", "to_the_nearest_spectators_Å": ["H5–Cl(l) 3.32", "H5–Cl(l) 3.33", "H7–Cl(l) 3.36"], "structure_Å": "Ti1 0.00 0.00 4.25; C2 -0.34 -2.28 4.81; H3 -1.35 -2.68 4.81; C4 0.54 -2.25 3.69; H5 0.31 -2.61 2.70; C6 1.74 -1.61 4.10; H7 2.60 -1.41 3.47; C8 1.60 -1.24 5.46; H9 2.33 -0.69 6.05; C10 0.32 -1.66 5.90; H11 -0.10 -1.48 6.89; Cl12 -0.12 1.48 5.91; Cl13 -2.08 -0.07 3.45; Cl14 1.13 1.10 2.66; Cl(l) 0.42 -5.20 0.61; Cl(l) -2.55 -3.79 1.45; Cl(l) 3.47 -3.96 1.45"}, "notes_on_the_results": {"doubts": ["TiCpCl3*, with the layer, moves an atom of the slab by about 1.9 Å, so it doesn't simply lie on the face as that was cut."]}, "run_times": ["a search for a fragment's layers with the learned potential PET-MAD (96 atoms): 2,036 s on 16 vCPUs (AMD EPYC).", "anneals by molecular dynamics, and relaxations with a learned potential, and not DFT (84 atoms): 110 s on one shared H100.", "relaxations with a learned potential, and not DFT, 2 runs (84 to 98 atoms): 1 to 2 s each on one shared H100.", "rev-vdW-DF2 relaxation of a slab in our DFT code, 12 runs (84 to 98 atoms): 70 to 1,160 s each on 16 vCPUs (AMD EPYC, Intel Xeon).", "rev-vdW-DF2 single point on a slab in our DFT code, with a search for lower electronic states, 6 runs (84 to 98 atoms): 36 to 853 s each on 16 vCPUs (AMD EPYC, Intel Xeon).", "a search for a fragment's poses with the learned potential PET-MAD (86 atoms): 881 s on 16 vCPUs (AMD EPYC).", "a search for a fragment's poses among spectators with the learned potential PET-MAD, 2 runs (98 atoms): 596 to 827 s each on 16 vCPUs (AMD EPYC).", "r²SCAN+rVV10 single point on a slab in our DFT code, with a search for lower electronic states, 3 runs (84 to 98 atoms): 122 to 201 s each on 16 vCPUs (AMD EPYC).", "optB88-vdW single point on a slab in our DFT code, with a search for lower electronic states, 3 runs (84 to 98 atoms): 40 to 56 s each on 16 vCPUs (AMD EPYC).", "RPBE single point on a slab in our DFT code, with a search for lower electronic states, 3 runs (84 to 98 atoms): 49 to 121 s each on 16 vCPUs (AMD EPYC, Intel Xeon).", "rev-vdW-DF2 force constants of an adsorbate by finite differences in our DFT code, 3 runs (98 atoms): 486 to 648 s each on 16 vCPUs (AMD EPYC, Intel Xeon)."]}